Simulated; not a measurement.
{"material": "amorphous Si₅₆Zr₂₄Al₂₀ oxynitride with 50% N", "nominal_atomic_percent": {"Al": 7.94, "N": 30.16, "O": 30.16, "Si": 22.22, "Zr": 9.52}, "how_its_cells_were_made": "The learned potential PET-MAD-S 1.6 cooled 6 melts of about 99 atoms (starting temperature 3900 to 4200 K) at 85 to 92 K/ps, with its pressure corrected to DFT's, to 45% of their starting temperature, and then to 300 K in a few ps. VASP, in r²SCAN+rVV10 without spin, then relaxed each glass's atoms and volume at 0 K. Springs kept the hot anions from pairing. So fast a quench leaves more disorder than a real glass has, and the composition may really crystallise or unmix.", "cell": "Number 6 of 6. One cell's values scatter about the glass's.", "atoms_in_the_cell": {"Al": 8, "N": 30, "O": 31, "Si": 22, "Zr": 10}, "structure": {"method": "A learned potential's quench, last relaxed in r²SCAN+rVV10 by our DFT code.", "cubic_cell_side_angstrom": 10.632, "positions_angstrom": {"Al": [[2.03, 10.47, 1.42], [1.24, 9.39, 9.22], [9.79, 9.3, 0.65], [0.67, 6.19, 4.2], [1.03, 10.13, 4.06], [9.92, 0.85, 9.26], [7.21, 0.56, 1.09], [8.05, 2.7, 3.73]], "N": [[6.39, 5.14, 7.78], [4.55, 0.68, 4.07], [3.63, 7.66, 6.68], [7.56, 8.81, 3.7], [4.02, 4.04, 6.38], [9.39, 9.78, 9.57], [6.28, 3.63, 4.06], [0.1, 5.55, 9.99], [1.18, 10.0, 5.88], [1.99, 6.21, 0.63], [1.04, 4.93, 5.5], [8.21, 4.52, 9.9], [8.77, 10.44, 1.63], [5.84, 1.18, 6.48], [0.36, 8.2, 8.06], [2.84, 1.45, 6.93], [0.89, 3.22, 1.84], [9.84, 3.32, 4.11], [5.25, 7.6, 8.98], [2.77, 5.96, 8.45], [7.73, 0.86, 4.03], [2.02, 3.58, 9.81], [0.15, 2.05, 6.26], [6.41, 8.41, 6.34], [1.02, 0.52, 8.53], [8.57, 3.32, 1.94], [4.73, 8.51, 4.16], [6.43, 9.94, 8.8], [10.55, 5.62, 2.56], [7.71, 5.84, 5.31]], "O": [[3.8, 10.44, 1.46], [10.01, 9.75, 3.89], [1.99, 2.74, 4.41], [3.54, 2.35, 2.32], [4.53, 0.76, 9.57], [2.97, 8.78, 9.23], [2.09, 9.13, 3.0], [1.46, 0.8, 2.86], [3.94, 7.53, 1.97], [4.93, 3.01, 8.7], [10.0, 7.64, 0.99], [8.23, 3.45, 6.52], [10.54, 7.53, 5.27], [5.08, 6.09, 5.22], [10.2, 2.1, 10.44], [4.59, 5.56, 0.35], [6.22, 5.94, 2.91], [9.19, 9.12, 6.7], [2.04, 1.32, 0.31], [9.07, 5.69, 7.64], [6.15, 9.69, 1.11], [7.95, 7.74, 8.5], [5.85, 1.6, 1.83], [6.98, 7.15, 0.66], [8.71, 1.41, 8.02], [6.34, 3.94, 0.6], [1.0, 9.55, 0.38], [7.47, 1.78, 10.42], [10.2, 3.57, 8.25], [3.59, 4.96, 2.6], [2.38, 6.9, 4.18]], "Si": [[0.26, 6.31, 0.97], [1.94, 2.39, 2.83], [6.49, 8.41, 8.08], [1.82, 5.29, 9.75], [9.33, 8.65, 8.38], [9.46, 2.61, 7.19], [9.57, 4.88, 9.0], [10.06, 3.95, 2.55], [0.55, 3.33, 5.15], [7.82, 5.03, 6.83], [7.88, 3.31, 0.4], [6.34, 5.31, 4.43], [4.96, 7.71, 5.65], [0.25, 8.69, 6.43], [3.61, 7.46, 8.36], [4.49, 0.94, 2.43], [8.61, 10.23, 3.27], [1.02, 2.64, 0.24], [3.26, 8.07, 3.43], [1.27, 0.81, 6.85], [5.07, 4.18, 7.62], [3.45, 6.02, 1.39]], "Zr": [[6.41, 1.26, 8.43], [8.33, 7.8, 5.27], [6.18, 10.43, 4.96], [6.43, 5.77, 10.04], [4.88, 9.52, 10.14], [4.19, 2.08, 5.61], [2.94, 1.86, 8.98], [6.23, 7.93, 2.31], [5.24, 3.87, 2.24], [2.83, 5.66, 6.22]]}}, "density": {"method": "The volume that VASP's r²SCAN+rVV10 gave after the learned potential's quench.", "known_error": "It was 4% from the measured density (root mean square) in 45 oxide glasses and dense films.", "g_per_cm3": 3.68}, "thermal_conductivity": {"method": "Calculated by the harmonic theory of Allen and Feldman, in r²SCAN+rVV10 without spin, by our plane-wave PAW DFT code. That relaxed the cell's atoms again at its volume, to 0.003 eV/Å, and found its force constants by perturbation theory, at 500 eV and Γ. They were interpolated to 4×4×4 wavevectors, with the long-ranged forces of the Born charges. A mode's diffusivity sums its couplings to the others by the heat flux, and we gave that sum's delta function a Gaussian's standard deviation of 1.5 meV, which is four spacings of the lower half of the modes. The modes have Bose–Einstein statistics, and the structure is frozen at every temperature. Anharmonicity, the long free paths of sound waves, any electrons' heat and a film's interfaces are left out.", "known_error": "It usually reads low, and it failed its check on films. For about 55 bulk oxide glasses at room temperature, it gave a median 0.8 of the measured value, and 0.65 to 1.1 for eight in ten. About a quarter of those were measured as diffusivities, which we multiplied by our own heat capacities. For 19 oxide and nitride films the median was 0.8 too, but that range was 0.5 to 1.6, and it predicted the changes between one laboratory's films no better than assuming none. In–Zn and In–Ga–Zn oxides read 0.45 to 0.75, and no oxide of Hf or Zr could be checked. Other temperatures are nearly unchecked, and the cold values can be much lower still, as Si₃N₄'s was at 100 K.", "at_300_k_w_per_m_k": 1.02, "along_x_y_and_z_at_300_k_w_per_m_k": [1.02, 0.976, 1.07], "by_temperature_w_per_m_k": {"100 K": 0.436, "150 K": 0.65, "200 K": 0.81, "250 K": 0.93, "300 K": 1.02, "400 K": 1.14, "500 K": 1.22, "600 K": 1.26}}, "dielectric_response": {"method": "Perturbation theory in r²SCAN+rVV10 by our DFT code, on a shifted 2×2×2 mesh, with the ions' part from the harmonic modes at Γ. One soft mode can dominate that part in a cell.", "known_error": "These weren't themselves checked against measurements. In 356 oxide cells both constants were a median 2% above those of a method in VASP, whose static constant erred by about 25% against measured oxides. That one was 1.6 to 1.8 times too high for five of nine films with much La or Zr, and only 0.4 to 0.6 of the four highest measured constants, those of Nb₂O₅, SrTa₂O₆, LaLuO₃ and a bismuth borate.", "electronic_dielectric_constant": 4.05, "static_dielectric_constant": 10.9, "mean_born_charges_e": {"Al": 2.97, "N": -2.51, "O": -2.11, "Si": 3.25, "Zr": 4.53}}, "run_times": ["r²SCAN+rVV10 relaxation, perturbation theory with a field and Allen–Feldman sums in our DFT code (101 atoms): 411 s on 16 vCPUs (AMD EPYC)."]}